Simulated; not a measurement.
{"material": "amorphous SiO₂/largely crystalline HfO₂ with an oxide layer of 75% Ce and 25% Al", "family": "dipole layers between amorphous silica and largely crystalline hafnia", "design": {"dopant": "Al", "codopant": "Ce", "share": 75}, "added_cations_1e14_per_cm2": {"Al": 1.81, "Ce": 5.44}, "method": "Learned potentials made this structure. NEP89 quenched the two films, and PET-MAD relaxed them, and then, with every mass set to 25 u, melted the middle of the stack at 5000 K, held it at 3200 K for 4.5 ps, cooled it to 1400 K in 9 ps and then to 100 K, and relaxed it. r²SCAN at 500 eV (PAW, Γ point, dipole correction) then relaxed it for up to 12 steps, towards 0.12 eV/Å. Atoms tagged 0 stayed where the potentials put them, and those tagged 2 moved as one body. The undoped stacks' and crystalline oxides' values were calculated beforehand in the DFT code, with the same PAW files. A threshold shift is the vacuum step of a blank, which is the same stack with a layer of HfO₂, less this stack's.", "check_against_measurements": "This method missed its check: for six elements, differences between mean shifts were 0.32 V off, where 0.25 was allowed and predicting no change gives 0.44. That supports a large change's direction, and not its size. The other quantities are unchecked. Measured with Al alone, in other stacks: +40 mV for each 10¹⁴/cm² (Suarez-Segovia et al., IEEE Electron Device Letters), and +0.12 V for 0.56 nm of its oxide (Zheng et al., IEEE Transactions on Electron Devices, 2022). No measured shift was compared for Ce.", "limits": "There is no silicon channel, gate metal or fixed charge, and the layer was put at the interface by hand. The potentials have no explicit long-range electrostatics. PET-MAD's energies favour large dipoles more than r²SCAN's do, so it probably exaggerates differences between layers. The slab's free faces can set its gap. The melt's height is fixed by an assumed volume for each oxide, which the added thickness mostly repeats.", "note": "This is one small glass. Its step scatters from glass to glass by 0.6 to 1.2 V, depending on the layer, so only the mean of many is a prediction. A state's shares are as the DFT code divides it among the atoms, and another division would give other shares.", "zero_of_the_shifts": "The blank only adds HfO₂ to HfO₂, which should shift nothing, yet its vacuum step lies 0.26 ± 0.05 V from that of the stack with no layer, for an unknown cause. So the zero of these shifts is unsure by about that much, and those from the blank were mostly more negative than the measured ones.", "threshold_shift_of_all_cells_V": {"mean": -0.369, "standard_error": 0.062, "cells": 121, "mean_from_the_stack_with_no_layer": -0.102}, "r2SCAN": {"vacuum_step_hafnia_less_silica_eV": -1.411, "slab_gap_eV": 1.452, "highest_filled_state_shares": {"Si": 0.02, "O": 0.93, "Hf": 0.01, "Ce": 0.04, "Al": 0.01}, "lowest_empty_state_shares": {"Si": 0.0, "O": 0.05, "Hf": 0.0, "Ce": 0.95, "Al": 0.0}, "threshold_shift_V": -0.731, "largest_force_left_eV_per_angstrom": 0.121, "dopants": {"Al": {"effective_coordination_number": 4.66, "oxygen_bond_angstrom": 1.843, "share_of_its_oxygens_on_Si": 0.11, "share_of_its_oxygens_on_Hf": 0.67}, "Ce": {"effective_coordination_number": 5.43, "oxygen_bond_angstrom": 2.258, "share_of_its_oxygens_on_Si": 0.41, "share_of_its_oxygens_on_Hf": 0.59}}, "Si_O_Si_bridges": 42, "oxygens_on_one_Si": 13, "O_O_bonds": 0}, "structure_from_the_learned_potentials": {"cell_angstrom": [10.5, 10.5, 29.0], "elements": "Si Si O O O Si O Si Si O O Si O O Si O O O O O O Si O O Si Si Si Si O O O Si O O O O Si O Si O O O O O Si O O O Si O O Si O Si O O Si O O O Si O Si O O O O O Si O Si O Hf O Hf O O O O O O O O O Hf Hf Hf Hf O O O O O O O Hf Hf Hf O O O O O Hf Hf O O O O Hf O Hf O O O Hf O Hf Hf O Hf O O Hf O O O O Hf Hf Hf O Hf O O O O O Hf O Hf O O O Ce O Al Ce O O O O O Ce O O Ce Al O O O O O O Ce Ce O", "tags": "11010011101110000100101101000010011000100000001101111100010111110011101111111111112121212122211211222122222122221212212212121221212111212111122211111111111111111111111", "positions_angstrom": [[1.315, 7.365, 10.571], [5.716, 7.488, 9.464], [6.332, 1.3, 5.106], [2.643, 4.845, 12.433], [5.314, 8.679, 8.313], [4.929, 1.329, 5.96], [6.871, 8.626, 13.505], [9.627, 3.606, 9.7], [2.828, 10.106, 10.91], [9.841, 3.925, 6.833], [9.332, 2.515, 10.893], [7.361, 7.946, 12.106], [5.99, 1.095, 11.188], [1.359, 10.039, 5.352], [8.41, 9.022, 7.3], [3.289, 8.158, 5.533], [5.456, 6.79, 6.329], [7.599, 2.47, 18.318], [3.045, 9.826, 7.545], [9.927, 9.384, 6.871], [4.507, 6.49, 9.905], [8.284, 3.799, 7.294], [1.043, 2.808, 11.848], [9.946, 0.994, 12.843], [10.483, 0.13, 5.998], [2.477, 2.271, 15.425], [7.74, 1.018, 5.88], [6.879, 6.454, 7.024], [4.402, 2.863, 6.04], [0.426, 1.409, 6.868], [1.561, 0.557, 10.997], [3.821, 6.833, 6.312], [3.861, 0.31, 5.269], [0.516, 5.269, 14.022], [1.083, 1.504, 15.51], [8.003, 7.577, 6.695], [0.567, 2.962, 7.259], [3.082, 6.84, 7.79], [0.149, 1.376, 11.384], [7.867, 2.301, 6.867], [8.279, 9.181, 8.892], [9.19, 0.723, 5.126], [6.716, 6.516, 8.643], [3.444, 5.372, 5.685], [4.472, 10.071, 8.319], [1.948, 3.514, 6.685], [6.339, 3.013, 16.08], [3.938, 10.472, 9.785], [2.856, 9.693, 5.915], [0.903, 6.812, 12.041], [9.788, 0.27, 10.346], [3.364, 5.832, 8.985], [6.257, 8.019, 10.89], [6.247, 8.366, 15.043], [8.104, 3.951, 8.886], [0.556, 2.949, 8.877], [3.469, 4.04, 6.635], [2.446, 8.532, 10.804], [7.447, 10.14, 6.662], [3.528, 1.014, 15.651], [2.512, 3.212, 12.41], [3.7, 10.429, 12.287], [1.736, 5.97, 13.173], [1.963, 6.052, 9.814], [3.98, 4.497, 8.14], [5.157, 0.792, 7.493], [9.887, 4.962, 10.522], [8.506, 8.986, 11.554], [4.701, 1.279, 12.164], [7.414, 4.981, 6.599], [9.335, 9.25, 10.157], [0.007, 8.115, 9.948], [7.761, 6.294, 19.741], [2.458, 7.693, 20.226], [7.643, 1.158, 19.82], [0.752, 9.579, 14.206], [0.73, 7.497, 18.279], [9.158, 2.37, 16.023], [9.465, 5.022, 19.74], [9.637, 9.886, 16.454], [4.31, 2.579, 18.242], [7.651, 7.563, 18.091], [2.511, 9.369, 23.886], [6.087, 7.682, 20.2], [2.509, 2.684, 22.36], [2.619, 3.773, 18.367], [6.008, 7.933, 22.366], [9.47, 8.757, 17.99], [4.259, 6.53, 21.88], [9.54, 2.002, 20.139], [9.511, 9.365, 23.89], [7.759, 9.052, 22.073], [2.508, 1.308, 23.832], [9.454, 7.601, 20.189], [7.548, 5.111, 17.91], [4.261, 0.019, 23.457], [2.325, 8.829, 18.531], [9.924, 0.614, 15.001], [2.51, 6.559, 23.835], [0.76, 9.052, 22.07], [0.762, 6.531, 21.879], [6.607, 6.883, 15.504], [0.759, 3.802, 22.067], [6.009, 2.685, 22.36], [7.76, 0.018, 23.458], [2.507, 4.117, 23.887], [7.758, 6.532, 21.879], [8.62, 4.884, 15.628], [4.258, 1.281, 21.876], [7.76, 5.268, 23.459], [0.762, 1.28, 21.874], [9.51, 2.684, 22.36], [0.852, 5.02, 17.819], [6.011, 4.113, 23.889], [8.06, 10.016, 18.793], [4.259, 5.268, 23.461], [7.761, 1.28, 21.876], [6.143, 9.054, 18.529], [0.76, 5.268, 23.458], [9.51, 6.555, 23.833], [0.942, 1.161, 19.76], [4.26, 3.803, 22.072], [2.465, 5.207, 19.87], [9.51, 7.934, 22.364], [2.585, 2.464, 20.213], [4.263, 9.055, 22.069], [9.51, 1.304, 23.829], [5.1, 0.192, 17.875], [2.511, 7.935, 22.363], [4.399, 1.149, 19.685], [0.76, 0.019, 23.456], [0.45, 9.932, 18.893], [4.276, 6.401, 19.708], [0.933, 2.438, 18.25], [6.009, 9.362, 23.894], [5.963, 10.394, 20.142], [9.51, 4.115, 23.887], [5.997, 2.508, 20.212], [5.956, 3.83, 18.411], [9.501, 7.19, 16.439], [0.644, 6.168, 19.788], [6.011, 1.303, 23.827], [7.76, 3.803, 22.07], [6.007, 6.554, 23.835], [2.663, 9.385, 14.57], [5.473, 1.408, 13.582], [7.878, 3.353, 15.217], [0.953, 6.498, 16.122], [7.994, 3.309, 13.422], [4.295, 5.112, 18.11], [2.608, 3.576, 16.339], [2.717, 2.712, 13.903], [4.714, 8.909, 14.839], [9.292, 4.844, 12.584], [3.775, 2.52, 11.634], [2.393, 6.97, 14.25], [5.706, 0.954, 15.851], [7.906, 6.272, 16.503], [4.28, 8.025, 18.408], [7.852, 0.734, 14.502], [7.947, 6.47, 12.348], [2.759, 0.005, 19.545], [6.013, 5.163, 19.971], [6.681, 9.369, 16.284], [9.507, 3.518, 17.856], [7.673, 1.146, 12.498], [2.171, 8.481, 16.524]]}, "structure_after_r2SCAN": {"cell_angstrom": [10.5, 10.5, 29.0], "elements": "Si Si O O O Si O Si Si O O Si O O Si O O O O O O Si O O Si Si Si Si O O O Si O O O O Si O Si O O O O O Si O O O Si O O Si O Si O O Si O O O Si O Si O O O O O Si O Si O Hf O Hf O O O O O O O O O Hf Hf Hf Hf O O O O O O O Hf Hf Hf O O O O O Hf Hf O O O O Hf O Hf O O O Hf O Hf Hf O Hf O O Hf O O O O Hf Hf Hf O Hf O O O O O Hf O Hf O O O Ce O Al Ce O O O O O Ce O O Ce Al O O O O O O Ce Ce O", "tags": "11010011101110000100101101000010011000100000001101111100010111110011101111111111112121212122211211222122222122221212212212121221212111212111122211111111111111111111111", "positions_angstrom": [[1.334, 7.238, 10.535], [5.718, 7.493, 9.454], [6.332, 1.3, 5.106], [2.791, 4.62, 12.243], [5.314, 8.679, 8.313], [4.929, 1.329, 5.96], [7.105, 8.608, 13.447], [9.618, 3.543, 9.724], [2.906, 9.937, 10.914], [9.841, 3.925, 6.833], [9.363, 2.322, 10.784], [7.454, 7.917, 12.012], [6.119, 0.847, 11.082], [1.359, 10.039, 5.352], [8.41, 9.022, 7.3], [3.289, 8.158, 5.533], [5.456, 6.79, 6.329], [8.065, 1.884, 18.018], [3.045, 9.826, 7.545], [9.927, 9.384, 6.871], [4.51, 6.496, 9.901], [8.284, 3.799, 7.294], [1.152, 2.686, 11.557], [10.103, 0.869, 12.738], [10.483, 0.13, 5.998], [2.662, 1.935, 15.229], [7.74, 1.018, 5.88], [6.879, 6.454, 7.024], [4.402, 2.863, 6.04], [0.426, 1.409, 6.868], [1.672, 0.387, 11.074], [3.821, 6.833, 6.312], [3.861, 0.31, 5.269], [0.808, 5.043, 13.987], [1.411, 0.964, 15.521], [8.003, 7.577, 6.695], [0.567, 2.962, 7.259], [3.082, 6.84, 7.79], [0.26, 1.259, 11.248], [7.867, 2.301, 6.867], [8.279, 9.181, 8.892], [9.19, 0.723, 5.126], [6.716, 6.516, 8.643], [3.444, 5.372, 5.685], [4.472, 10.071, 8.319], [1.948, 3.514, 6.685], [6.673, 2.737, 15.991], [3.958, 10.42, 9.792], [2.856, 9.693, 5.915], [0.976, 6.644, 12.008], [9.988, 0.149, 10.187], [3.385, 5.817, 8.969], [6.288, 8.033, 10.872], [6.518, 8.172, 14.951], [8.104, 3.951, 8.886], [0.556, 2.949, 8.877], [3.469, 4.04, 6.635], [2.493, 8.379, 10.772], [7.447, 10.14, 6.662], [3.823, 0.777, 15.33], [2.592, 2.992, 12.222], [3.856, 10.201, 12.257], [1.917, 5.752, 13.007], [1.967, 5.939, 9.766], [3.98, 4.497, 8.14], [5.157, 0.792, 7.493], [9.849, 4.844, 10.636], [8.609, 8.955, 11.477], [4.859, 1.05, 12.09], [7.414, 4.981, 6.599], [9.425, 9.171, 10.07], [0.03, 7.97, 9.892], [8.265, 5.83, 19.464], [2.956, 7.19, 19.979], [8.121, 0.645, 19.572], [0.966, 9.356, 13.9], [1.285, 7.052, 18.057], [9.694, 2.341, 15.759], [9.938, 4.543, 19.549], [9.884, 9.459, 16.169], [4.811, 2.025, 17.896], [8.097, 7.086, 17.797], [3.015, 8.853, 23.632], [6.58, 7.197, 19.945], [3.013, 2.169, 22.106], [3.106, 3.283, 18.172], [6.512, 7.418, 22.112], [9.955, 8.299, 17.707], [4.763, 6.014, 21.626], [10.021, 1.521, 19.868], [10.015, 8.849, 23.636], [8.263, 8.536, 21.819], [3.012, 0.792, 23.579], [9.958, 7.119, 19.906], [8.133, 4.603, 17.551], [4.765, -0.497, 23.204], [2.895, 8.395, 18.326], [10.196, 0.324, 14.818], [3.014, 6.043, 23.581], [1.264, 8.536, 21.816], [1.266, 6.015, 21.625], [6.929, 6.691, 15.358], [1.263, 3.286, 21.813], [6.513, 2.169, 22.106], [8.264, -0.498, 23.205], [3.011, 3.601, 23.633], [8.262, 6.016, 21.626], [8.594, 4.659, 14.918], [4.762, 0.765, 21.622], [8.264, 4.752, 23.205], [1.266, 0.764, 21.62], [10.014, 2.168, 22.106], [1.327, 4.555, 17.703], [6.515, 3.597, 23.635], [8.538, 9.472, 18.603], [4.763, 4.753, 23.207], [8.265, 0.764, 21.622], [6.553, 8.572, 18.286], [1.264, 4.752, 23.204], [10.014, 6.039, 23.579], [1.43, 0.643, 19.529], [4.764, 3.287, 21.818], [2.981, 4.698, 19.668], [10.014, 7.418, 22.11], [3.107, 1.972, 19.944], [4.767, 8.539, 21.815], [10.014, 0.788, 23.575], [5.125, -0.512, 17.694], [3.015, 7.419, 22.109], [4.832, 0.649, 19.434], [1.264, -0.497, 23.202], [0.949, 9.497, 18.532], [4.785, 5.86, 19.472], [1.44, 1.947, 18.049], [6.513, 8.847, 23.64], [6.43, 9.923, 19.828], [10.014, 3.599, 23.633], [6.465, 1.999, 19.939], [6.46, 3.318, 18.069], [9.996, 6.613, 16.228], [1.158, 5.708, 19.547], [6.515, 0.787, 23.573], [8.264, 3.287, 21.816], [6.511, 6.038, 23.581], [2.871, 9.168, 14.415], [5.682, 1.192, 13.479], [8.14, 2.884, 14.964], [1.534, 6.038, 15.97], [8.037, 3.03, 13.145], [4.77, 4.567, 17.873], [2.909, 3.237, 16.124], [2.543, 2.424, 13.711], [4.996, 8.735, 14.818], [9.261, 4.815, 12.733], [3.926, 2.294, 11.592], [2.714, 6.72, 14.022], [5.919, 0.635, 15.756], [8.28, 5.899, 16.202], [4.752, 7.407, 18.14], [8.092, 0.844, 14.555], [7.98, 6.433, 12.238], [3.179, -0.534, 19.552], [6.564, 4.68, 19.638], [7.047, 9.14, 16.179], [10.006, 3.03, 17.779], [7.827, 0.997, 12.345], [2.53, 8.127, 16.301]]}, "run_times": ["melt and quench of 2 cells with the learned potential PET-MAD, 64 runs (167 atoms): 2,063 to 5,557 s each on 4 vCPUs (AMD EPYC, Intel Xeon).", "r²SCAN relaxation, 128 runs (167 atoms): 404 to 10,695 s each on 16 vCPUs (AMD EPYC, Intel Xeon).", "HSE06 single point, 3 runs (167 atoms): 471 to 1,102 s each on 16 vCPUs (AMD EPYC, Intel Xeon)."]}